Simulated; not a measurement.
{"fragment": "RuCl4", "formula": "RuCl4", "face": "RuAl(100)", "about": "Part of a network of reactions for the thermal atomic layer deposition of RuAl on itself. The slab was cut from the crystal at rev-vdW-DF2's lattice (a = 2.993 Å), and is 8.8 Å thick, with its lowest 57% of atoms held and Al outermost. In rev-vdW-DF2 it had the lowest surface energy of 8 endings of 5 low-index faces that aren't polar, each in its smallest cell, at chemical potentials midway between those of the film's equilibria with its two neighbouring solids. In rev-vdW-DF2's tests of this slab with Cl, CO and an adatom, a finer k-mesh than the energies' moved an energy of adsorption by up to 0.02 eV (0.9%), a wider cell (where the site was the same) by 0.02 eV (0.9%), and more held layers by 0.02 eV (1.2%), where the percentages are of those energies' mean size.", "method": "Plane-wave PAW DFT. rev-vdW-DF2 made the structures and vibrations, from starts that learned potentials proposed, and r²SCAN+rVV10, optB88-vdW and RPBE are single points on those structures. optB88-vdW is close kin to rev-vdW-DF2, so their agreement shows little, and RPBE has no dispersion, so it binds large fragments too weakly. A star marks what is adsorbed. Each fragment is alone in its cell on a clean face, where a film that grows is crowded and rough. Energies are electronic, with no zero-point energy unless they say so. The slab is Al48Ru36, with its lowest 48 atoms held, in a cell of 1.07 nm² by 25 Å, with a dipole correction. Its k-mesh is 2×2 shifted for structures and 3×3 for energies, which are extrapolated from a Gaussian smearing of 0.2 eV. Each energy had a search for lower electronic states. rev-vdW-DF2's also tested for a magnet, and the other methods have spin only where it found one. Free molecules and solids were relaxed in rev-vdW-DF2 too, in cells and meshes of their own, and each method has one cutoff for them and the slab. Atoms count as bonded within 1.22 times the sum of their covalent radii plus 0.1 Å, and hollows of different stacking aren't told apart. Wavenumbers are with the slab held still, so by the reduced mass the stretch of a bond to one of its atoms is too low, by up to about half where that atom is much the lighter.", "search": "The learned potential PET-MAD relaxed 64 starts, which were made by bringing the free molecule down onto the face, and as that could put its centre on the slab, 48 more that were docked. It then tried 32 changes to the lowest. Another learned potential relaxed 96 more starts. DFT relaxed 2 of the proposed structures.", "known_errors": ["Against 9 binding energies of H, O and small molecules on Ru, Rh and Ir, derived from measurements, the mean absolute error was 0.33 eV (29% of the mean size) in rev-vdW-DF2, 0.49 (43%) in r²SCAN+rVV10, 0.33 (29%) in optB88-vdW and 0.29 (25%) in RPBE. In rev-vdW-DF2, all of them were too strong. RPBE's error is mostly that of NH₃ and two alkanes, which it binds too weakly or not at all. In rev-vdW-DF2, 7 differences between them of over 0.2 eV (0.61 on average) were 25% off, and 100% had the right sign. So rev-vdW-DF2 missed our pass mark (0.2 eV and 25%, with differences under 50% off and 85% right in sign). Trends between faces are barely tested. No measured case had a halogen, a precursor or a large ligand, or was on Mo or a compound.", "In all 26 whole reactions that were checked against tabulated enthalpies (of metal halides, carbonyls and RuO₄), all four methods put the way from the gaseous precursor to the film too far uphill, by a mean 1.6 to 1.9 eV a molecule (47% to 57% of the mean size). Their spread doesn't show this error, and how it's shared among the steps is unknown.", "A random 75 early fragments were searched again, about three times as hard and from another seed. In rev-vdW-DF2 that found a state over 0.1 eV lower (3% of a mean formation energy) in 6 of them, by at most 0.8 eV. The larger ones among them had had about 50 to 65 starts on PET-MAD, where later ones have 112."], "first_starts_that_became_something_else_on_PET-MAD": {"RuCl2* + 2 Cl*": 1}, "adsorption_energy_eV": {"reaction": "RuCl4(g) → RuCl4*", "rev-vdW-DF2": -6.84, "r²SCAN+rVV10": -7.04, "optB88-vdW": -6.94, "RPBE": -5.5, "range": "1.54 eV, 23% of their mean size (0.20 eV without RPBE)", "signs": "agree"}, "formation_energy_eV": {"reaction": "Ru(solid) + 4 HCl(g) → RuCl4* + 2 H2(g)", "rev-vdW-DF2": -4.92, "r²SCAN+rVV10": -5.19, "optB88-vdW": -5.31, "RPBE": -3.77, "range": "1.54 eV, 32% of their mean size (0.39 eV without RPBE)", "signs": "agree"}, "desorption": {"about": "Whole, by detailed balance with an ideal gas, assuming that every collision sticks with no barrier, on 15 sites a nm². It may react sooner. The adsorbate's atoms vibrate harmonically on a rigid slab, with imaginary modes and those under 50 cm⁻¹ raised to that, which understates the entropy of what is loosely bound.", "°C": [200, 300, 400], "rev-vdW-DF2_zero_point_change_on_adsorbing_eV": 0.04, "free_energy_of_adsorption_at_10_Pa_eV": {"rev-vdW-DF2": [-5.41, -5.12, -4.84], "r²SCAN+rVV10": [-5.61, -5.33, -5.05], "optB88-vdW": [-5.51, -5.23, -4.95], "RPBE": [-4.07, -3.79, -3.51]}, "log10_rate_constant_per_s": {"rev-vdW-DF2": [-53.9, -41.4, -32.6], "r²SCAN+rVV10": [-56.1, -43.2, -34.1], "optB88-vdW": [-55.0, -42.3, -33.4], "RPBE": [-39.6, -29.6, -22.6], "range": [16.5, 13.6, 11.5], "range_without_RPBE": [2.2, 1.8, 1.5]}}, "in_rev-vdW-DF2": {"bonded": "Ru to 4 Al; Cl to 1 Al (×4)", "bonds_to_the_slab_Å": {"Ru1–Al(s)": [2.82, 2.82, 2.83, 2.83], "Cl2–Al(s)": [2.29], "Cl3–Al(s)": [2.28], "Cl4–Al(s)": [2.28], "Cl5–Al(s)": [2.28]}, "own_bonds_Å": {"Ru1–Cl2": 2.4, "Ru1–Cl3": 2.4, "Ru1–Cl4": 2.4, "Ru1–Cl5": 2.4}, "bader_charge_e": -2.73, "bader_charges_e": {"Ru1": 0.14, "Cl2": -0.72, "Cl3": -0.72, "Cl4": -0.72, "Cl5": -0.72}, "work_function_eV": {"clean": 3.36, "with_it": 4.54}, "largest_move_of_a_slab_atom_Å": 0.16, "wavenumbers_cm-1": "31 32 54 134 142 143 143 203 203 205 222 258 272 294 294", "poses_and_their_eV_above_it_on_the_structures_mesh": [["Ru to 4 Al; Cl to 1 Al (×4)", 0.0], ["Ru to 1 Al; Cl to 1 Al (×4)", 0.15]], "structure_Å": "Ru1 0.00 0.00 2.03; Cl2 -2.32 -0.46 2.43; Cl3 0.47 -2.33 2.43; Cl4 -0.46 2.33 2.43; Cl5 2.33 0.46 2.43; Al(s) 0.43 -2.07 0.16; Al(s) -0.41 2.07 0.16; Al(s) 2.08 0.41 0.16; Al(s) -2.07 -0.41 0.16"}, "doubts": ["Some of these results are doubtful; see the notes after them."], "notes_on_the_results": {"doubts": ["Each method takes the free molecule at its own lowest spin, with 0 unpaired electrons in rev-vdW-DF2, but 4 in r²SCAN+rVV10. On the surface they all began from rev-vdW-DF2's spin, so one that favours another may bind it too weakly, by up to several tenths of an eV."]}, "run_times": ["a search for a fragment's poses with the learned potential PET-MAD (89 atoms): 289 s on 16 vCPUs (AMD EPYC).", "relaxations with a learned potential, and not DFT (89 atoms): 20 s on one shared H100.", "rev-vdW-DF2 relaxation of a slab, 3 runs (84 to 89 atoms): 28 to 111 s each on 16 vCPUs (AMD EPYC).", "rev-vdW-DF2 single point on a slab, with a search for lower electronic states, 3 runs (84 to 89 atoms): 19 to 401 s each on 16 vCPUs (AMD EPYC).", "r²SCAN+rVV10 single point on a slab, with a search for lower electronic states, 2 runs (84 to 89 atoms): 89 to 154 s each on 16 vCPUs (AMD EPYC).", "optB88-vdW single point on a slab, with a search for lower electronic states, 2 runs (84 to 89 atoms): 42 to 67 s each on 16 vCPUs (AMD EPYC).", "RPBE single point on a slab, with a search for lower electronic states, 2 runs (84 to 89 atoms): 21 to 49 s each on 16 vCPUs (AMD EPYC).", "rev-vdW-DF2 force constants of an adsorbate by finite differences in the DFT code (89 atoms): 373 s on 16 vCPUs (AMD EPYC)."]}